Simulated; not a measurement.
{"formula": "Sc2MgAu3", "space_group": "P-3m1", "property": "optical response and colour of a metal", "method": {"name": "r²SCAN", "program": "dft", "known_error": "In our tests on 21 metals, its reflectance near 633 nm missed the measured one by 4 percentage points in the median, but by 19 to 28 in copper, TiN and AuAl₂, and in an earlier test by 38 in VN."}, "notes": ["The spectrum is that of independent particles, without local fields or spin–orbit coupling. The free electrons' damping isn't calculated, but taken as 0.1 eV. The transitions between bands are smeared by 0.1 eV, and their lifetimes, which would smooth peaks and dips, are left out.", "A reflectance is a flat surface's at normal incidence, and the colour is that of its mirror reflection in daylight. They and ε are means over polarisations. The film is free-standing and has that mean ε, and the sunlight is AM1.5G. The sphere is far smaller than the wavelength, and a value for a range is a mean over photon energy.", "r²SCAN puts the filled d bands of Au too high, so any transitions from them begin too low, in a true metal by some tenths of an eV.", "The lowest plasmon is taken as the first energy at which ε₁ rises through zero with an ε₂ under 2, or under 5 if that zero is sharp. The strongest peak of energy loss can lie far higher. Over 8 eV ε₁ often grazes zero, so the plasmon can be many eV wide, and another zero could have counted. Its energy hasn't been tested against measurement."], "values": {"unscreened_plasma_energy_of_free_electrons_eV": 4.68, "least_unscreened_plasma_energy_over_polarisations_eV": 4.37, "polarisation_of_plasmon_and_onset": "none, as they are those of the mean ε", "lowest_plasmon_eV": 11.74, "interband_onset_eV": null, "reflectance_percent": {"450 nm": 38, "550 nm": 42, "633 nm": 60, "650 nm": 63}, "permittivity_at_633_nm": {"ε1": -5.7, "ε2": 6.5}, "interband_ε2": {"0.5 eV": 122, "0.75 eV": 36, "1 eV": 18, "1.25 eV": 12, "1.5 eV": 8.9, "2 eV": 6.2, "3 eV": 8.1, "5 eV": 7.7}, "plasmonic_quality_−ε1/ε2_at_633_nm": 0.87, "colour_CIELAB": {"L*": 73, "a*": 10, "b*": 9, "C*": 14}, "sunlight_absorbed_by_an_opaque_piece_percent": 34, "daylight_through_a_10_nm_film_percent": 50, "width_of_hyperbolic_range_eV": 0.0, "absorption_of_a_small_sphere_in_water_um2_per_um3": {"400 to 700 nm": 30, "700 to 1350 nm": 4.7}, "mean_interband_ε2_from_800_to_2500_nm": 29}, "structure": {"cell": {"a": 4.733, "c": 11.604}, "sites": [["Sc", "1a", 0, 0, 0], ["Sc", "1b", 0, 0, 0.5], ["Sc", "2d", "1/3", "2/3", 0.1753], ["Mg", "2d", "1/3", "2/3", 0.6673], ["Au", "2c", 0, 0, 0.2483], ["Au", "2d", "1/3", "2/3", 0.4218], ["Au", "2d", "1/3", "2/3", 0.9265]], "relaxed_in": "r²SCAN", "starting_structure": "a calculated one from the Alexandria database"}, "ground_state": {"method": "r²SCAN", "program": "dft", "energy_above_hull_meV_per_atom": 2, "magnetic_order": "none"}, "notes_on_the_results": {"notes": ["The free electrons' plasma energy is 4.68 eV (4.8 across c and 4.4 along c). The mean ε₁ first rises through zero at 2.47 eV, but with an ε₂ of 7.4 that is too damped to count as a plasmon. The lowest zero that is sharp, or has little loss, is the plasmon at 11.74 eV.", "Up to 8 eV, the mean ε₂ of the transitions between bands has a local peak of 8.7 at 3.5 eV. It is already over 1 at 0.3 eV, the lowest energy that is looked at, so no onset is given. A clear window, in which it stays under 1 just above the plasmon, is looked for only where the plasmon lies under 5 eV.", "Between 0.5 and 5 eV, a small sphere of it in water absorbs with its most prominent peak at 2.11 eV, where its cross-section for each volume is 34 μm² per μm³ and ε is −2.9 + 6.3i for the polarisation that absorbs most. By 5 eV that cross-section has risen further, to 48. The sphere's plasmon needs ε₁ near −3.5 and a small ε₂.", "From 5.44 eV to 6.10 eV, ε₁ is negative for one polarisation and positive for another. But to count as hyperbolic it has to be larger in size than ε₂ in both, and no such range is 0.05 eV wide. Within that stretch it comes nearest at 5.84 eV, where ε is −0.37 + 6.9i across c and 0.33 + 7.1i along c."]}, "run_times": {"this_property": ["r²SCAN single point with independent-particle optics (12 atoms, 243 k-points, 176 bands, k·p interpolation between the k-points): 1.7 min on 4 vCPUs (AMD EPYC)."]}}